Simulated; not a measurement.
{"formula": "BaCaSn3", "space_group": "Cmce", "property": "surface energy and work function", "of": {"face": "(1 1 0)", "termination": "Sn, with Sn at 0.42 Å beneath it as cut"}, "method": {"name": "r²SCAN on a slab", "program": "dft", "known_error": "In our r²SCAN tests, work functions were 0.2 eV too low on average and up to 0.7 (37 faces of 16 crystals), and five elements' mean surface energies within 21% of measurement; compounds' are untested."}, "notes": ["The surface stress is rough: in our test on one face of a metal, it went from 0.8 to 1.9 N/m with the mesh and the thickness.", "The cut isn't flat, but goes round some atoms.", "The cut breaks 11.1 Ba–Sn (3.56 to 3.97 Å), 7.4 Ca–Sn (3.18 to 3.63 Å), 1.9 Sn–Sn (2.90 to 3.24 Å) and 1.2 Ba–Ca (4.19 Å) bonds per nm², for the two new faces together.", "The slab is bare and stoichiometric. A learned potential (PET-OMat) chose its cut and starting positions, from which r²SCAN relaxed it. A reconstruction may have been missed, and no other thickness was tried.", "The values leave out spin–orbit coupling."], "caution": "Some of these results are doubtful; see the notes after them.", "structure": {"cell": {"a": 16.049, "b": 9.536, "c": 17.355}, "sites": [["Ba", "8d", 0.2181, 0, 0], ["Ba", "8f", 0, 0.1775, 0.4143], ["Ca", "16g", 0.1342, 0.0093, 0.2288], ["Sn", "8f", 0, 0.0675, 0.0857], ["Sn", "8f", 0, 0.2204, 0.7181], ["Sn", "16g", 0.1186, 0.1876, 0.5929], ["Sn", "16g", 0.2246, 0.236, 0.3353]], "relaxed_in": "r²SCAN", "starting_structure": "a measured one from the Crystallography Open Database", "slab": {"atoms": 80, "thickness_A": 16.4, "surface_cell": {"a": 9.33, "b": 17.36, "gamma": 90.0}}}, "values": {"surface_energy_J_per_m2": 0.66, "work_function_eV": 3.73, "tensile_surface_stress_averaged_over_directions_N_per_m": 0.1, "outer_atoms_move_out_from_slab_middle_A": {"Sn": -0.14}}, "ground_state": {"method": "r²SCAN", "program": "dft", "energy_above_hull_meV_per_atom": 12, "magnetic_order": "none"}, "notes_on_the_results": {"notes": ["Another cut of this face, which the learned potential puts about as low or lower, wasn't calculated to the end or failed a check.", "The remaining notes are on the crystal's structure and ground state.", "The ground state's bands, in r²SCAN, touch or overlap only slightly, and that functional can close a real gap."]}, "run_times": {"this_property": ["The learned potential PET-OMat, first guess at the structure, which DFT may not use (40 atoms): 12 s on 4 vCPUs (AMD EPYC).", "The learned potential PET-OMat, screening and relaxations of candidate slabs, 4 runs: from 1.9 min (at most 112 atoms, 1 face) to 6.9 min (at most 112 atoms, 7 faces) on 16 vCPUs, summing to 16 min.", "r²SCAN relaxation in a fixed cell, 6 runs (cell with vacuum): from 56 s (40 atoms, 16 k-points, 5 steps) to 8.6 min (80 atoms, 12 k-points, 9 steps) on 16 vCPUs (AMD EPYC), summing to 25 min.", "r²SCAN single point, 9 runs: from 56 s (40 atoms, 144 k-points) to 5.7 min (80 atoms, 24 k-points, cell with vacuum) on 16 vCPUs (AMD EPYC), summing to 28 min.", "Together these used 18 vCPU-hours.", "These runs were for 6 cuts of its faces together."]}}